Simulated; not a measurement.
{"formula": "AgAuSn3", "space_group": "C2/c", "property": "orbital make-up of the electronic states", "method": {"name": "r²SCAN, with Löwdin's projections of the states", "program": "our DFT code", "known_error": "In our tests on 61 crystals, our DFT code and VASP agreed within 0.05 eV on a centre and 1 point on a share nine times in ten, but another choice of orbitals often changes a share by 10 to 60% of itself, and typically moves a centre by 0.1 eV, or by 0.3 for an early metal's d and 0.7 for a metal's p."}, "notes": ["Our DFT code projects the states on free atoms' orbitals, made orthogonal by Löwdin's method, and our own script averages over energy, so counts and shares are approximate.", "A shell's centre is the mean energy of the middle 80% of its filled states, over all its element's atoms, and its marks are the means around their 10% and 90% points. Its count includes its share of the bonds, so a formally empty shell has one too.", "Energies are from the Fermi level, and states are counted down to −12 eV, or −17 for Sn 5s and Sn 5p. A shell may have gaps between its marks, so its centre is a mean and needn't be a level. Weight in a distant band can pull a mark far out, and the centre too.", "Densities of states are of both spins, and are converged to about 5%, except beside narrow peaks and in dips. Those at the Fermi level are averaged over about 0.1 eV, so beside a steep edge they take in its tail.", "The rest of the states lies in shells that aren't named, such as most elements' outer s, or in no orbital, as between the atoms. Most metals' empty p shells aren't projected on, so their neighbours' counts and shares take in part of that weight.", "These states are calculated without spin–orbit coupling, which would split Au 5d and Sn 5p.", "The remaining notes are on the crystal's structure and ground state.", "r²SCAN puts grey tin, the reference for Sn, about 0.1 eV per atom too far below white tin, the metal (against the real difference in Mehl et al., arXiv:2010.07168). So a metal's formation energy can be about 0.1 eV too high for each Sn atom, as our fit to measured intermetallics also finds, with a wide scatter. That changes its energy above the hull only where elemental Sn is a competing phase."], "structure": {"cell": {"a": 12.268, "b": 6.647, "c": 11.925, "beta": 103.58}, "sites": [["Ag", "8f", 0.1363, 0.0543, 0.6405], ["Au", "4c", 0.25, 0.25, 0], ["Au", "4e", 0, 0.2438, 0.25], ["Sn", "8f", 0.026, 0.2829, 0.0188], ["Sn", "8f", 0.1329, 0.3956, 0.7831], ["Sn", "8f", 0.2076, 0.1164, 0.3843]], "relaxed_in": "r²SCAN", "starting_structure": "a calculated one from the Alexandria database"}, "values": {"filled_shells": {"Ag 4d": {"electrons_per_atom": 9.8, "centre_eV": -5.23, "lower_mark_eV": -6.1, "upper_mark_eV": -4.2}, "Au 5d": {"electrons_per_atom": 9.6, "centre_eV": -5.24, "lower_mark_eV": -6.4, "upper_mark_eV": -3.9}, "Sn 5s": {"electrons_per_atom": 1.6, "centre_eV": -7.02, "lower_mark_eV": -9.8, "upper_mark_eV": -2.0}, "Sn 5p": {"electrons_per_atom": 2.6, "centre_eV": -3.25, "lower_mark_eV": -7.5, "upper_mark_eV": -0.6}}, "states_at_the_fermi_level_per_eV_per_atom": 0.33, "mean_states_per_eV_per_atom_in_ranges_from_the_fermi_level": {"−1.5 to 0 eV": 0.41, "−0.3 to 0 eV": 0.35, "0 to 0.3 eV": 0.36, "0 to 1.5 eV": 0.39}, "shares_at_the_fermi_level_percent": {"Sn 5p": 69, "Sn 5s": 13, "Au 5d": 4, "Ag 4d": 3, "the rest": 11}, "states_at_the_fermi_level_per_eV_per_atom_of_its_element": {"Ag 4d": 0.055, "Au 5d": 0.066, "Sn 5s": 0.069, "Sn 5p": 0.38}}, "ground_state": {"method": "r²SCAN", "program": "our DFT code", "energy_above_hull_meV_per_atom": 80, "magnetic_order": "none"}, "notes_on_the_results": {"notes": ["Within 1.5 eV of the Fermi level the density of states, per eV and atom and averaged over about 0.1 eV, is highest (0.46) at −1.45 eV. Within 1.5 eV of the Fermi level it is lowest (0.33) at the Fermi level."]}, "run_times": {"this_property": ["Our DFT code, r²SCAN single point with density of states (20 atoms, 108 k-points, 864-point k-mesh for the density of states): 3.7 min on 16 vCPUs (Intel Xeon)."]}}